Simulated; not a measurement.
{"formula": "Ba2Pd4Bi3As", "space_group": "P-4m2", "property": "orbital make-up of the electronic states", "method": {"name": "r²SCAN+rVV10, with Löwdin's projections of the states", "program": "our DFT code", "known_error": "In our tests on 61 crystals, our DFT code and VASP agreed within 0.05 eV on a centre and 1 point on a share nine times in ten, but another choice of orbitals often changes a share by 10 to 60% of itself, and typically moves a centre by 0.1 eV, or by 0.3 for an early metal's d and 0.7 for a metal's p."}, "notes": ["Our DFT code projects the states on free atoms' orbitals, made orthogonal by Löwdin's method, and our own script averages over energy, so counts and shares are approximate.", "A shell's centre is the mean energy of the middle 80% of its filled states, over all its element's atoms, and its marks are the means around their 10% and 90% points. Its count includes its share of the bonds, so a formally empty shell has one too.", "Energies are from the Fermi level, and states are counted down to −12 eV, or −17 for Ba 5p, Bi 6s, Bi 6p, As 4s and As 4p. A shell may have gaps between its marks, so its centre is a mean and needn't be a level. Weight in a distant band can pull a mark far out, and the centre too.", "Densities of states are of both spins, and are converged to about 5%, except beside narrow peaks and in dips. Those at the Fermi level are averaged over about 0.1 eV, so beside a steep edge they take in its tail.", "The rest of the states lies in shells that aren't named, such as most elements' outer s, or in no orbital, as between the atoms. Most metals' empty p shells aren't projected on, so their neighbours' counts and shares take in part of that weight.", "The empty d shell of Ba is projected on for the shares, and not for the counts.", "The d shell of Ba is wide enough to take in part of the neighbours' states, so its weight at the Fermi level can be too high.", "These states are calculated without spin–orbit coupling, which would split Ba 5p and Bi 6p."], "values": {"filled_shells": {"Ba 5p": {"electrons_per_atom": 6.0, "centre_eV": -13.55, "lower_mark_eV": -13.8, "upper_mark_eV": -12.7}, "Pd 4d": {"electrons_per_atom": 9.4, "centre_eV": -2.99, "lower_mark_eV": -4.3, "upper_mark_eV": -1.6}, "Bi 6s": {"electrons_per_atom": 1.8, "centre_eV": -11.16, "lower_mark_eV": -12.2, "upper_mark_eV": -6.3}, "Bi 6p": {"electrons_per_atom": 3.7, "centre_eV": -2.88, "lower_mark_eV": -4.9, "upper_mark_eV": -0.4}, "As 4s": {"electrons_per_atom": 1.8, "centre_eV": -10.75, "lower_mark_eV": -12.1, "upper_mark_eV": -5.4}, "As 4p": {"electrons_per_atom": 3.8, "centre_eV": -2.98, "lower_mark_eV": -5.2, "upper_mark_eV": -0.7}}, "states_at_the_fermi_level_per_eV_per_atom": 0.54, "mean_states_per_eV_per_atom_in_ranges_from_the_fermi_level": {"−1.5 to 0 eV": 0.61, "−0.3 to 0 eV": 0.54, "0 to 0.3 eV": 0.46, "0 to 1.5 eV": 0.37}, "shares_at_the_fermi_level_percent": {"Bi 6p": 38, "Pd 4d": 26, "Ba 5d": 18, "As 4p": 8, "As 4s": 2, "Bi 6s": 2, "the rest": 6}, "states_at_the_fermi_level_per_eV_per_atom_of_its_element": {"Ba 5d": 0.49, "Pd 4d": 0.36, "Bi 6s": 0.029, "Bi 6p": 0.68, "As 4s": 0.1, "As 4p": 0.45}}, "structure": {"cell": {"a": 4.822, "c": 10.684}, "sites": [["Ba", "2g", 0, 0.5, 0.253], ["Pd", "1a", 0, 0, 0], ["Pd", "1b", 0.5, 0.5, 0], ["Pd", "2g", 0, 0.5, 0.612], ["Bi", "1c", 0.5, 0.5, 0.5], ["Bi", "2g", 0, 0.5, 0.8727], ["As", "1d", 0, 0, 0.5]], "relaxed_in": "r²SCAN+rVV10", "starting_structure": "a calculated one from the Alexandria database"}, "ground_state": {"method": "r²SCAN+rVV10", "program": "our DFT code", "energy_above_hull_meV_per_atom": 36, "magnetic_order": "none"}, "notes_on_the_results": {"notes": ["Within 1.5 eV of the Fermi level the density of states, per eV and atom and averaged over about 0.1 eV, is highest (0.77) at −1.15 eV. Within 1.5 eV of the Fermi level it is lowest (0.22) at the upper end of that range."]}, "run_times": {"this_property": ["Our DFT code, r²SCAN+rVV10 single point with density of states, 2 runs (10 atoms, 256 k-points, 1,176-point k-mesh for the density of states): 41 to 44 s each on 16 vCPUs (AMD EPYC).", "Of these, the runs added for the analysis of the shells (methods run: r²SCAN+rVV10) used 11 vCPU-minutes.", "Of these, the runs added for the analysis of the Fermi level (methods run: r²SCAN+rVV10) used 12 vCPU-minutes.", "A calculation may also rest on runs that weren't added for it."]}}